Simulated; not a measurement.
{"formula": "RuIr2Ga3", "space_group": "Cmmm", "property": "Bader charges", "method": {"name": "r²SCAN, with Bader's analysis of the density", "program": "our DFT code", "known_error": "In our tests on over 100 crystals, our DFT code's and VASP's mean charges of an element differed by 0.01 e in the median, and by about 0.3 e at most, in perchlorates, where our DFT code's match a calculation with all the electrons."}, "notes": ["Sites are numbered by element in the order of the structure's list, and are given only where an element's atoms differ by 0.05 e or more.", "A Bader charge is not an oxidation state: in a salt it's usually smaller, and in an alloy it also counts how the atoms share the space.", "Our own script averages the atoms' charges, and gives any maximum of the density on a bond between two like atoms of a non-metal or metalloid to those atoms.", "Electrons between the atoms, as in an electride, count as an atom's unless the density has a maximum there.", "The values leave out spin–orbit coupling."], "values": {"mean_charges_e": {"Ru": -0.55, "Ir": -0.93, "Ga": 0.8}, "charges_of_unlike_sites_e": {"Ir1": -1.02, "Ir2": -0.83, "Ir3": -0.94}, "mean_basin_volumes_Å3": {"Ru": 15.8, "Ir": 18.1, "Ga": 10.0}}, "structure": {"cell": {"a": 4.257, "b": 12.779, "c": 6.023}, "sites": [["Ru", "4i", 0, 0.3349, 0], ["Ir", "2a", 0, 0, 0], ["Ir", "2d", 0, 0, 0.5], ["Ir", "4j", 0, 0.3348, 0.5], ["Ga", "4l", 0, 0.5, 0.2454], ["Ga", "8n", 0, 0.1688, 0.2433]], "relaxed_in": "r²SCAN", "starting_structure": "a calculated one from the Alexandria database"}, "ground_state": {"method": "r²SCAN", "program": "our DFT code", "energy_above_hull_meV_per_atom": 4, "magnetic_order": "none"}, "run_times": {"this_property": ["Our DFT code, r²SCAN single point with Bader charges (12 atoms, 540 k-points): 52 s on 4 vCPUs (AMD EPYC)."]}}